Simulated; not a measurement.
{"formula": "Y5In4Al", "space_group": "P4/mmm", "property": "optical response and colour of a metal", "method": {"name": "r²SCAN", "program": "dft", "known_error": "In our tests on 21 metals, its reflectance near 633 nm missed the measured one by 4 percentage points in the median, but by 19 to 28 in copper, TiN and AuAl₂, and in an earlier test by 38 in VN."}, "notes": ["The spectrum is that of independent particles, without local fields or spin–orbit coupling. The free electrons' damping isn't calculated, but taken as 0.1 eV. The transitions between bands are smeared by 0.1 eV, and their lifetimes, which would smooth peaks and dips, are left out.", "A reflectance is a flat surface's at normal incidence, and the colour is that of its mirror reflection in daylight. They and ε are means over polarisations. The film is free-standing and has that mean ε, and the sunlight is AM1.5G. The sphere is far smaller than the wavelength, and a value for a range is a mean over photon energy.", "The lowest plasmon is taken as the first energy at which ε₁ rises through zero with an ε₂ under 2, or under 5 if that zero is sharp. The strongest peak of energy loss can lie far higher. Over 8 eV ε₁ often grazes zero, so the plasmon can be many eV wide, and another zero could have counted. Its energy hasn't been tested against measurement."], "caution": "The crystal's structure or ground state is in some doubt; see the notes after the results.", "values": {"unscreened_plasma_energy_of_free_electrons_eV": 3.47, "least_unscreened_plasma_energy_over_polarisations_eV": 2.9, "polarisation_of_plasmon_and_onset": "across c", "lowest_plasmon_eV": 12.63, "interband_onset_eV": null, "reflectance_percent": {"450 nm": 62, "550 nm": 60, "633 nm": 61, "650 nm": 61}, "permittivity_at_633_nm": {"ε1": -3.7, "ε2": 27}, "interband_ε2": {"0.5 eV": 14, "0.75 eV": 19, "1 eV": 34, "1.25 eV": 41, "1.5 eV": 36, "2 eV": 26, "3 eV": 12, "5 eV": 5.3}, "plasmonic_quality_−ε1/ε2_at_633_nm": 0.14, "colour_CIELAB": {"L*": 82, "a*": 1, "b*": -1, "C*": 1}, "sunlight_absorbed_by_an_opaque_piece_percent": 40, "daylight_through_a_10_nm_film_percent": 18, "width_of_hyperbolic_range_eV": 0.0, "absorption_of_a_small_sphere_in_water_um2_per_um3": {"400 to 700 nm": 14, "700 to 1350 nm": 3.6}, "mean_interband_ε2_from_800_to_2500_nm": 30}, "structure": {"cell": {"a": 3.705, "c": 18.834}, "sites": [["Y", "1a", 0, 0, 0], ["Y", "2g", 0, 0, 0.2044], ["Y", "2g", 0, 0, 0.4066], ["In", "2h", 0.5, 0.5, 0.1022], ["In", "2h", 0.5, 0.5, 0.3056], ["Al", "1d", 0.5, 0.5, 0.5]], "relaxed_in": "r²SCAN", "starting_structure": "a calculated one from the Alexandria database"}, "ground_state": {"method": "r²SCAN", "program": "dft", "energy_above_hull_meV_per_atom": 41, "magnetic_order": "none"}, "notes_on_the_results": {"notes": ["The free electrons' plasma energy is 3.47 eV (3.7 across c and 2.9 along c). The plasmon is given for light polarised across c, where the crystal conducts best. That polarisation's ε₁ first rises through zero at 0.58 eV, but with an ε₂ of 19 that is too damped to count as a plasmon. The lowest zero that is sharp, or has little loss, is the plasmon at 12.63 eV.", "Up to 8 eV, the mean ε₂ of the transitions between bands has local peaks of 42 at 1.2 eV and 7.4 at 6.1 eV. For light polarised across c, the ε₂ of the transitions between bands is already over 1 at 0.3 eV, the lowest energy that is looked at, so no onset is given. A clear window, in which it stays under 1 just above the plasmon, is looked for only where the plasmon lies under 5 eV.", "The absorption of a small sphere of it in water has no strong, clear peak between 0.5 and 5 eV, but rises to 93 μm² per μm³ by 5 eV. The sphere's plasmon needs ε₁ near −3.5 and a small ε₂.", "The remaining notes are on the crystal's structure and ground state.", "Started from a learned potential's guess instead, DFT relaxes the crystal into another form, with space group P4/mmm and 25.77 Å³ per atom, which is 4 meV per atom lower."]}, "run_times": {"this_property": ["r²SCAN single point with independent-particle optics (10 atoms, 288 k-points, 155 bands, k·p interpolation between the k-points): 2.5 min on 4 vCPUs (AMD EPYC)."]}}